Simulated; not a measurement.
{"formula": "BaH2Cl4", "space_group": "Fddd", "property": "orbital make-up of the electronic states", "method": {"name": "r²SCAN+rVV10, with Löwdin's projections of the states", "program": "our DFT code", "known_error": "In our tests on 61 crystals, our DFT code and VASP agreed within 0.05 eV on a centre and 1 point on a share nine times in ten, but another choice of orbitals often changes a share by 10 to 60% of itself, and typically moves a centre by 0.1 eV, or by 0.3 for an early metal's d and 0.7 for a metal's p."}, "notes": ["Our DFT code projects the states on free atoms' orbitals, made orthogonal by Löwdin's method, and our own script averages over energy, so counts and shares are approximate.", "A shell's centre is the mean energy of the middle 80% of its filled states, over all its element's atoms, and its marks are the means around their 10% and 90% points. Its count includes its share of the bonds, so a formally empty shell has one too.", "Energies are from the valence-band top, and states are counted down to −12 eV, or −17 for Ba 5p and Cl 3p. A shell may have gaps between its marks, so its centre is a mean and needn't be a level. Weight in a distant band can pull a mark far out, and the centre too.", "The shares of the highest filled and the lowest empty state are means over any states that are degenerate with them. Those within 0.3 eV can differ, since a flatter band nearby can outweigh that state.", "The rest of the states lies in shells that aren't named, such as most elements' outer s, or in no orbital, as between the atoms. Most metals' empty p shells aren't projected on, so their neighbours' counts and shares take in part of that weight.", "The empty d shell of Ba is projected on for the shares, and not for the counts.", "The d shell of Ba is wide enough to take in part of the neighbours' states, so its weight in the filled states can be too high.", "These states are calculated without spin–orbit coupling, which would split Ba 5p.", "The remaining notes are on the crystal's structure and ground state.", "The gap of a halide in r²SCAN+rVV10 is typically 25 to 35% too narrow, by our tests."], "structure": {"origin_choice": 2, "cell": {"a": 7.206, "b": 13.826, "c": 13.914}, "sites": [["Ba", "8a", 0.125, 0.125, 0.125], ["H", "16g", 0.125, 0.125, 0.5109], ["Cl", "32h", 0.0251, 0.2949, 0.9851]], "relaxed_in": "r²SCAN+rVV10", "starting_structure": "a calculated one from the Open Quantum Materials Database"}, "values": {"filled_shells": {"Ba 5p": {"electrons_per_atom": 6.0, "centre_eV": -10.33, "lower_mark_eV": -10.6, "upper_mark_eV": -10.1}, "H 1s": {"electrons_per_atom": 0.5, "centre_eV": -4.66, "lower_mark_eV": -4.9, "upper_mark_eV": -4.5}, "Cl 3p": {"electrons_per_atom": 5.6, "centre_eV": -1.03, "lower_mark_eV": -3.7, "upper_mark_eV": -0.3}}, "shares_within_0.3_eV_of_the_valence_band_top_percent": {"Cl 3p": 99, "Ba 5d": 1, "the rest": 1}, "shares_within_0.3_eV_of_the_conduction_band_bottom_percent": {"Ba 5d": 56, "H 1s": 17, "Cl 3p": 6, "the rest": 21}, "shares_of_the_highest_filled_state_percent": {"Cl 3p": 99, "the rest": 1}, "shares_of_the_lowest_empty_state_percent": {"Ba 5d": 58, "H 1s": 18, "Cl 3p": 4, "the rest": 20}}, "ground_state": {"method": "r²SCAN+rVV10", "program": "our DFT code", "energy_above_hull_meV_per_atom": 56, "magnetic_order": "none"}, "notes_on_the_results": {"notes": ["The highest energy at which Ba 5p holds most of the states is −10.04 eV, and the next band begins 5.00 eV above that."]}, "run_times": {"this_property": ["Our DFT code, r²SCAN+rVV10 single point with density of states, 2 runs (14 atoms, 5×5×5 k-mesh, 10×10×10 k-mesh for the density of states): 32 to 43 s each on 16 vCPUs (Intel Xeon).", "Of these, the runs added for the analysis of the shells (methods run: r²SCAN+rVV10) used 8.5 vCPU-minutes.", "Of these, the runs added for the analysis of the band edges (methods run: r²SCAN+rVV10) used 11 vCPU-minutes.", "A calculation may also rest on runs that weren't added for it."]}}